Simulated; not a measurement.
{"film": "amorphous In–Ga–Zn oxide (In:Ga:Zn = 3:1:2)", "defect": "an oxygen vacancy", "method": "Plane-wave PAW DFT in VASP 6.6.1, with the potentials In_d, Ga_d_GW, Zn, O and H, at 450 eV, in a periodic amorphous cell of about 72 metal atoms, made self-consistent at the one k-point (¼, ¼, ¼). Each run begins with a rough one in PBEsol, which in a charged cell gives a BRMIX warning, as it starts from neutral atoms. Every run is a single point at a structure that r²SCAN relaxed in our DFT code, in a cell that a learned potential had quenched. A defect's structure is a minimum from a search about one site. It needn't be the lowest there, nor its charge the stable one. The cell has one defect for about 100 O, and a uniform background cancels any charge. Its O are matched to the perfect film's by the least movement, which also names any vacant site, and a distance from the defect is from the nearest of that site and its H. r²SCAN and LAK are meta-GGAs, and HSE06 is a screened hybrid. A shift is a core electron's binding energy, as XPS sees it, less its element's mean in the perfect cell. An initial-state shift has no hole, and is that of the depth of r²SCAN's 1s level, for the metals too. A shift with the hole comes from the cost in total energy of taking an electron from one atom's O 1s, In 3d, Ga 2p or Zn 2p shell and out of the cell, while the valence electrons relax, without spin, and the atoms and the other core electrons are held. That cost less the 1s level's depth is set against its mean over eight O, or two atoms of that metal, drawn at random from the perfect cell, and the difference is added to the initial-state shift. A defect's cell is aligned with the perfect one on the levels of the half of the atoms that lie furthest from the defect. The atoms described are any hydroxyl's O, the nearest metal to any H on metal and, where electrons are trapped, the nearby metal or pair of metals whose spheres gain most s electrons in r²SCAN. Beside an H, those must also match the metals that hold the electrons in our DFT code. If that leaves no O or no metal, the most changed one is added, which is that within 4 Å whose 1s level the defect moves most, up or down. In, Ga and Zn count as bonded to O within 2.65, 2.35 and 2.5 Å, and to H within 2.45, 2.2 and 2.25, and H to O within 1.3.", "film's_making": "The film is modelled by 7 cubic, periodic and stoichiometric cells of 168 atoms, with no surface and no hydrogen of their own. A learned potential cooled each from a melt, at 10 K/ps from 1,900 to 700 K, at no pressure. 1 more of this film's cells was dropped for beginning to crystallise. r²SCAN relaxed the cells to zero pressure, though a cube keeps a shear stress of about 1 GPa, and aged them: it put a vacancy (neutral, and +2) or a proton at each O, or a hydride beside each metal atom, relaxed, undid that and relaxed again, and kept any form that was over 0.04 eV lower with no O–O or metal–metal bond. A wider search can still find lower ones. A sputtered or ALD film isn't made so, and its structure may differ.", "known_errors": "An initial-state shift can have the wrong sign beside a defect: in our first 450 or so defects, r²SCAN's hole added 0.4 to 1.0 eV at a hydroxyl, and took 0.3 to 1.0 eV from a metal with trapped electrons, 0.2 ± 0.1 from a hydride's metal and 0.1 ± 0.2 from an O beside a vacancy. Beside a charged defect that was alone, with no free carriers, the shifts would be roughly 0.2 eV higher for each positive charge and lower for each negative one, which can be 100% of them, and that isn't added. The few drawn atoms leave the zero of the shifts with a hole unsure by about 0.04 eV, or 8% of a shift of 0.5 eV. In five defects' cells, a cutoff of 600 eV or four k-points moved r²SCAN's shifts by at most 0.01 eV, or 2% of their mean size. Between gases, such shifts were within about 5% of those of PySCF with all electrons, though each metal had only two or three gases. No larger cell was tried, and no second code has repeated a film.", "lab_check": "Against hydroxyls' measured O 1s shifts in eight crystalline hydroxides and oxyhydroxides, r²SCAN's were 14% (0.16 eV) off on average, mostly too small, which passes our bar of 25%. LAK's and HSE06's were 12% off. In amorphous InGaZnO₄, ZnGa₂O₄ and ZnAl₂O₄, seven separations of O 1s from a metal's line, less the same in that metal's own oxide, were 92% (0.23 eV) off in r²SCAN, which misses that bar, though the sources themselves scatter by 0.1 to 0.3 eV. The shifts of metal–metal bonds in GaSe and InSe had the right sign and were 33% too small, but are too few for a test. No shift at a vacancy or a hydride was checked.", "series": "XPS shifts: oxygen vacancies in amorphous In–Ga–Zn oxide (In:Ga:Zn = 3:1:2)", "cell": {"name": "cell 4, site 139", "atoms_with_no_defect": "In36 Ga12 Zn24 O96", "side_Å": 12.93, "film's_density_g/cm³": 6.19}, "charge": "+2", "metals_about_the_vacant_site_in_the_perfect_film": "InGaZn2", "atoms_within_4_Å_of_the_defect_or_described_below,_by_their_numbers_in_this_cell,_xyz_in_Å": "the vacant site: 0.00 0.00 0.00; O 113: 1.49 0.61 0.53; Ga 42: 1.49 0.14 -1.24; In 32: 0.93 -0.72 2.11; Zn 56: 0.14 2.12 1.15; O 118: 0.53 -1.08 -2.26; O 140: 0.39 -2.43 1.10; O 158: 0.81 1.70 -1.93; O 99: -0.23 0.85 2.65; Zn 62: -1.18 1.99 -1.79; O 81: -1.23 2.74 0.01; Zn 64: -2.89 -0.60 -0.67; O 102: -2.10 0.31 -2.25; O 105: -2.87 0.30 1.12; O 165: -2.39 -2.42 -0.62; O 117: 3.23 -0.42 -1.35; Zn 60: -0.44 -0.02 -3.56; Ga 39: 2.84 1.73 1.52; Zn 59: -2.10 0.90 2.91; In 6: -1.45 -3.39 1.05; Zn 52: -3.15 2.17 0.51; O 101: 1.61 2.94 2.12", "about_this_form": ["The film doesn't go back once this defect is undone, so its changes include a lasting rearrangement."], "atoms": [{"line": "O 1s of atom 113", "is": "the most changed O within 4 Å", "neighbours_(and_how_many_O_each_metal_has)": "Ga at 1.83 Å (4 O), Ga at 2.02 Å (4 O), Zn at 2.12 Å (4 O), In at 2.14 Å (5 O)", "from_the_defect_Å": 1.69, "in_the_perfect_film": "Ga at 1.88 Å (4 O), Zn at 1.94 Å (4 O), Ga at 2.07 Å (5 O)", "moved_from_there_Å": 1.68, "initial-state_shift_in_r²SCAN_eV": 0.63, "of_which_the_change_from_the_perfect_film_eV": 0.7, "shift_with_the_hole_eV": {"r²SCAN": 0.83, "LAK": 0.84, "HSE06": 0.86}}, {"line": "Zn 2p of atom 60", "is": "the most changed metal within 4 Å", "neighbours": "O at 1.94, 1.98, 1.99 and 2.14 Å; nearest metal Zn at 2.78 Å", "from_the_defect_Å": 3.58, "in_the_perfect_film": "O at 1.91, 1.96, 1.99 and 2.09 Å; nearest metal Zn at 2.80 Å", "moved_from_there_Å": 0.12, "initial-state_shift_in_r²SCAN_eV": 0.46, "of_which_the_change_from_the_perfect_film_eV": 0.44, "shift_with_the_hole_eV": {"r²SCAN": 0.45, "LAK": 0.49, "HSE06": 0.48}}], "other_atoms_within_4_Å": {"columns": "the atom (and its neighbours), its distance from the defect in Å, its initial-state shift in r²SCAN, and the change in that from the perfect film, in eV", "rows": ["Ga 42 (4 O) 1.94 0.29 0.24", "In 32 (5 O) 2.41 0.15 0.00", "Zn 56 (4 O) 2.42 0.34 0.19", "O 118 (Ga2Zn) 2.56 0.61 0.56", "O 140 (In2Zn, was In3Zn) 2.69 -0.16 -0.11", "O 158 (Ga2Zn, was InGa2Zn) 2.70 0.35 0.51", "O 99 (InZn3) 2.80 0.00 -0.31", "Zn 62 (4 O) 2.92 0.14 0.21", "O 81 (GaZn3) 3.00 0.66 0.27", "Zn 64 (4 O) 3.03 0.04 0.23", "O 102 (InZn3) 3.09 0.34 0.17", "O 105 (InZn3) 3.10 0.25 0.13", "O 165 (InZn2) 3.45 -0.56 -0.11", "O 117 (In2Ga) 3.52 0.23 0.03", "Ga 39 (4 O) 3.65 0.04 0.37", "Zn 59 (4 O) 3.70 0.11 0.03", "In 6 (6 O) 3.84 -0.23 -0.16", "Zn 52 (4 O) 3.86 0.45 0.15", "O 101 (GaZn2, was InGaZn) 3.96 -0.53 -0.36"]}, "initial-state_shifts_in_r²SCAN_of_the_cell's_95_O": {"mean_change_from_the_perfect_film_of_the_11_within_4_Å_eV": 0.14, "greatest_eV": {"here": 1.17, "at_the_same_sites_in_the_perfect_film": 1.11}, "number_over_+0.8_eV": {"here": 1, "at_the_same_sites_in_the_perfect_film": 3}}, "rough_addition_to_the_shifts_beside_the_defect_if_it_were_alone,_with_no_background_or_free_carriers,_as_a_point_charge_in_the_film's_calculated_static_permittivity_eV": 0.37, "mean_seconds_for_one_hole_on_16_vCPUs,_with_the_last_two_starting_from_r²SCAN's_orbitals": {"the start in PBEsol": 288, "r²SCAN": 450, "LAK": 684, "HSE06": 2822}, "run_times": ["r²SCAN ground state, with core levels and field gradients, in VASP, 2 runs (167 to 168 atoms): 945 to 1,009 s each on 16 vCPUs (Intel Xeon).", "single points with a core hole in r²SCAN, then LAK, then HSE06, in VASP, 2 runs (167 atoms): 3,761 to 4,730 s each on 16 vCPUs (AMD EPYC).", "LAK ground state, with core levels and field gradients, in VASP (167 atoms): 1,158 s on 16 vCPUs (Intel Xeon).", "HSE06 ground state, with core levels and field gradients, in VASP (167 atoms): 2,451 s on 16 vCPUs (Intel Xeon)."]}